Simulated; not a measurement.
{"formula": "PdPt8Cu2", "space_group": "C2/m", "property": "electric field gradients and quadrupole couplings", "method": {"name": "r²SCAN", "program": "our DFT code", "known_error": "These runs use's own PAW data, which differ from the ground state's."}, "notes": ["The gradients are for atoms at rest. Vzz is the tensor's principal value of largest size. A coupling is the size of eQVzz/h, for the isotope's tabulated quadrupole moment Q (Stone, IAEA, INDC(NDS)-0833, 2021). A site's number counts its element's sites in the structure's order.", "Spin–orbit coupling is left out, which can move the gradients at and beside Pt. In our tests it moved some heavy elements' by next to nothing, and Bi's in Bi₂Se₃ by over half."], "caution": "Some of these results are doubtful; see the notes after them.", "structure": {"cell": {"a": 13.985, "b": 3.88, "c": 6.139, "beta": 105.04}, "sites": [["Pd", "2a", 0, 0, 0], ["Pt", "4i", 0.0962, 0, 0.4539], ["Pt", "4i", 0.1833, 0, 0.9109], ["Pt", "4i", 0.3594, 0, 0.8061], ["Pt", "4i", 0.4513, 0, 0.2753], ["Cu", "4i", 0.2721, 0, 0.3658]], "relaxed_in": "r²SCAN", "starting_structure": "a calculated one from the Alexandria database"}, "values": {"sites": {"Pd": {"Vzz_1e21_V_per_m2": 2.29, "asymmetry": 0.47, "isotope": "105Pd", "quadrupole_coupling_size_MHz": 36.6, "highest_NQR_line_MHz": 10.5}, "Pt1": {"Vzz_1e21_V_per_m2": 1.65, "asymmetry": 0.97, "Vzz_axis": "along b"}, "Pt2": {"Vzz_1e21_V_per_m2": -2.03, "asymmetry": 0.25, "Vzz_axis": "along its bonds to Cu and Pt"}, "Pt3": {"Vzz_1e21_V_per_m2": -3.58, "asymmetry": 0.69, "Vzz_axis": "at 22° to its shortest bond (to Cu)"}, "Pt4": {"Vzz_1e21_V_per_m2": -1.19, "asymmetry": 0.82, "Vzz_axis": "at 29° to its shortest bond (to Cu)"}, "Cu": {"Vzz_1e21_V_per_m2": 0.93, "asymmetry": 0.24, "isotope": "63Cu", "quadrupole_coupling_size_MHz": 4.96, "highest_NQR_line_MHz": 2.5}}}, "ground_state": {"method": "r²SCAN", "program": "our DFT code", "energy_above_hull_meV_per_atom": 28, "magnetic_order": "none"}, "notes_on_the_results": {"notes": ["By Löwdin's projections in our DFT code, Pt1's d orbitals hold 9.00 electrons, and dxy + dx²−y² − (dxz + dyz)/2 − dz² is +0.08, with z along the axis of Vzz; Pt2's d orbitals hold 8.97 electrons, and dxy + dx²−y² − (dxz + dyz)/2 − dz² is −0.06, with z along the axis of Vzz; Pt3's d orbitals hold 9.00 electrons, and dxy + dx²−y² − (dxz + dyz)/2 − dz² is −0.14, with z along the axis of Vzz. These counts move charge from anions to cations, so they compare only between sites with like neighbours, and to about 0.03 electron. A positive imbalance makes Vzz more positive, but uneven p orbitals, which aren't counted, often outweigh it.", "The gradient at Pd, Pt1, Pt2, Pt3 and Pt4 is what is left of large parts that cancel. In our repeats of gradients over 0.3 × 10²¹ V/m² that passed our other checks, our DFT code's and VASP's sizes differed by over a quarter at 3 of 36 sites of Pd.", "At Pd and Cu, a coarser mesh of k-points may change the gradient by up to a quarter, or by 0.04 × 10²¹ V/m² where it is small.", "We haven't compared a gradient at Pt1, Pt2, Pt3 and Pt4 with measurement, so the known error doesn't cover it.", "Where the asymmetry is near 1, Vzz's sign and axis say little."]}, "run_times": {"this_property": ["Our DFT code, r²SCAN single point with electric field gradients (11 atoms, 1,280 k-points): 2.3 min on 16 vCPUs (Intel Xeon).", "Our DFT code, r²SCAN single point with electric field gradients on a coarser k-mesh as a check (11 atoms, 600 k-points): 90 s on 4 vCPUs (Intel Xeon).", "Our DFT code, r²SCAN single point (11 atoms, 600 k-points): 45 s on 16 vCPUs (Intel Xeon).", "Together these used 55 vCPU-minutes."]}}